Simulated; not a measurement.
{"material": "amorphous SiO₂/largely crystalline HfO₂ with an oxide layer of 50% Al and 50% Lu", "family": "dipole layers between amorphous silica and largely crystalline hafnia", "design": {"dopant": "Al", "codopant": "Lu", "share": 50}, "added_cations_1e14_per_cm2": {"Al": 3.63, "Lu": 3.63}, "method": "Learned potentials made this structure. NEP89 quenched the two films, and PET-MAD relaxed them, and then, with every mass set to 25 u, melted the middle of the stack at 5000 K, held it at 3200 K for 4.5 ps, cooled it to 1400 K in 9 ps and then to 100 K, and relaxed it. r²SCAN at 500 eV (PAW, Γ point, dipole correction) then relaxed it for up to 12 steps, towards 0.12 eV/Å. Atoms tagged 0 stayed where the potentials put them, and those tagged 2 moved as one body. The undoped stacks' and crystalline oxides' values were calculated beforehand in the DFT code, with the same PAW files. A threshold shift is the vacuum step of a blank, which is the same stack with a layer of HfO₂, less this stack's.", "check_against_measurements": "This method missed its check: for six elements, differences between mean shifts were 0.32 V off, where 0.25 was allowed and predicting no change gives 0.44. That supports a large change's direction, and not its size. The other quantities are unchecked. Measured with Al alone, in other stacks: +40 mV for each 10¹⁴/cm² (Suarez-Segovia et al., IEEE Electron Device Letters), and +0.12 V for 0.56 nm of its oxide (Zheng et al., IEEE Transactions on Electron Devices, 2022). No measured shift was compared for Lu.", "limits": "There is no silicon channel, gate metal or fixed charge, and the layer was put at the interface by hand. The potentials have no explicit long-range electrostatics. PET-MAD's energies favour large dipoles more than r²SCAN's do, so it probably exaggerates differences between layers. The slab's free faces can set its gap. The melt's height is fixed by an assumed volume for each oxide, which the added thickness mostly repeats.", "note": "This is one small glass. Its step scatters from glass to glass by 0.6 to 1.2 V, depending on the layer, so only the mean of many is a prediction. A state's shares are as the DFT code divides it among the atoms, and another division would give other shares.", "zero_of_the_shifts": "The blank only adds HfO₂ to HfO₂, which should shift nothing, yet its vacuum step lies 0.26 ± 0.05 V from that of the stack with no layer, for an unknown cause. So the zero of these shifts is unsure by about that much, and those from the blank were mostly more negative than the measured ones. This layer's mean shift is negative from the blank and positive from the stack with no layer, so the calculation doesn't show which way it moves a threshold.", "threshold_shift_of_all_cells_V": {"mean": -0.135, "standard_error": 0.084, "cells": 128, "mean_from_the_stack_with_no_layer": 0.13}, "r2SCAN": {"vacuum_step_hafnia_less_silica_eV": -0.241, "slab_gap_eV": 4.017, "highest_filled_state_shares": {"O": 0.96, "Si": 0.0, "Hf": 0.04, "Al": 0.0, "Lu": 0.0}, "lowest_empty_state_shares": {"O": 0.54, "Si": 0.03, "Hf": 0.28, "Al": 0.03, "Lu": 0.12}, "threshold_shift_V": -1.599, "largest_force_left_eV_per_angstrom": 0.118, "dopants": {"Al": {"effective_coordination_number": 4.04, "oxygen_bond_angstrom": 1.796, "share_of_its_oxygens_on_Si": 0.36, "share_of_its_oxygens_on_Hf": 0.5}, "Lu": {"effective_coordination_number": 5.3, "oxygen_bond_angstrom": 2.229, "share_of_its_oxygens_on_Si": 0.33, "share_of_its_oxygens_on_Hf": 0.61}}, "Si_O_Si_bridges": 44, "oxygens_on_one_Si": 8, "O_O_bonds": 0}, "structure_from_the_learned_potentials": {"cell_angstrom": [10.5, 10.5, 29.0], "elements": "O Si O Si O O Si Si O Si O Si O O O O Si O O O O Si Si O O O Si O O O O O Si O O O O Si O O O O Si O O Si Si Si O O O Si O O Si O O O O O O Si Si O O O O O Si Si Si Si O Hf O O Hf O O O Hf Hf O O O Hf O Hf O Hf O O Hf O O O O Hf O O O O O Hf Hf O O Hf Hf O O Hf Hf O Hf O O Hf O O O O O O O O Hf O Hf O Hf O O O O O O Hf O O O Hf Hf Hf O O O Al O O Lu Lu O Al O O Lu O Al Al O O O Lu", "tags": "00111000011111000101011110011001010101110110101111110011011000000000001111222222211212111121222212111111212122222222212111122221112212121111211111111111111111111111", "positions_angstrom": [[10.264, 2.8, 5.522], [2.263, 7.018, 7.066], [1.717, 5.48, 10.735], [8.923, 0.393, 9.904], [4.224, 5.555, 10.058], [3.798, 2.827, 8.311], [10.419, 5.594, 7.561], [8.931, 3.667, 6.03], [3.517, 6.931, 6.063], [4.484, 4.665, 11.372], [4.845, 1.139, 10.158], [3.679, 2.166, 9.784], [7.236, 7.438, 12.058], [5.094, 9.226, 10.798], [2.628, 7.058, 8.646], [5.298, 7.05, 7.887], [6.586, 6.3, 8.479], [0.888, 10.043, 13.292], [7.691, 7.498, 8.544], [9.368, 7.909, 10.702], [1.378, 5.684, 6.883], [9.858, 0.03, 13.538], [3.623, 9.014, 11.491], [8.972, 2.036, 9.693], [9.127, 7.118, 18.454], [4.754, 1.205, 6.369], [3.985, 2.627, 6.706], [7.372, 0.172, 10.436], [9.728, 1.647, 13.287], [5.816, 10.239, 8.34], [1.142, 0.468, 6.152], [5.854, 4.983, 12.158], [9.658, 3.0, 8.592], [9.951, 4.066, 14.452], [2.437, 2.69, 6.158], [1.018, 3.534, 12.399], [10.167, 6.987, 8.338], [8.71, 8.175, 12.194], [1.434, 2.179, 14.59], [3.318, 7.504, 15.367], [7.506, 3.908, 5.244], [2.432, 9.766, 10.718], [5.843, 10.404, 9.945], [3.308, 9.922, 7.462], [10.391, 0.269, 10.67], [5.055, 7.336, 6.299], [1.36, 0.178, 9.973], [9.109, 8.025, 9.085], [6.862, 5.698, 9.998], [8.494, 5.227, 12.303], [9.024, 9.65, 8.807], [1.676, 5.004, 12.303], [1.452, 8.335, 6.558], [1.031, 9.946, 8.558], [2.865, 6.447, 10.098], [2.175, 1.599, 9.948], [5.306, 8.948, 6.076], [4.017, 3.202, 10.975], [8.737, 9.763, 12.58], [5.923, 6.235, 5.434], [10.247, 4.506, 8.744], [1.723, 9.815, 7.136], [6.281, 4.722, 6.005], [6.855, 5.044, 7.494], [4.933, 3.802, 6.077], [8.547, 2.899, 7.413], [9.44, 5.187, 6.34], [0.447, 2.175, 8.007], [0.943, 2.064, 6.437], [4.836, 10.209, 7.034], [0.236, 2.862, 13.702], [7.187, 5.842, 11.607], [4.585, 2.734, 19.72], [8.479, 2.274, 17.052], [0.38, 6.375, 23.693], [0.375, 8.817, 23.754], [9.129, 2.429, 23.331], [2.126, 6.424, 21.734], [3.875, 6.374, 23.691], [2.127, 1.177, 21.75], [2.126, 7.67, 23.323], [3.235, 1.622, 18.874], [8.289, 6.217, 15.178], [9.126, 9.149, 21.941], [2.61, 4.606, 15.034], [5.628, 2.429, 23.332], [4.203, 7.891, 19.687], [5.46, 1.481, 16.117], [6.896, 7.986, 19.487], [2.184, 8.827, 19.683], [5.623, 6.428, 21.733], [1.926, 3.134, 18.745], [0.379, 5.011, 22.216], [2.126, 3.895, 21.934], [7.377, 8.817, 23.756], [0.377, 3.573, 23.75], [10.459, 1.736, 16.877], [9.126, 7.673, 23.324], [6.77, 3.154, 16.043], [3.957, 5.223, 20.112], [7.245, 10.392, 20.022], [7.262, 5.136, 20.094], [3.499, 2.004, 16.883], [8.902, 8.852, 19.487], [3.877, 10.263, 22.232], [0.266, 9.372, 20.173], [9.129, 6.425, 21.737], [2.156, 5.238, 19.29], [7.378, 10.265, 22.234], [5.628, 3.899, 21.937], [7.378, 1.131, 23.709], [2.127, 2.426, 23.332], [0.377, 10.263, 22.233], [9.13, 3.895, 21.932], [7.38, 5.011, 22.213], [0.38, 1.13, 23.709], [3.875, 8.815, 23.752], [6.929, 5.121, 16.166], [3.878, 1.129, 23.708], [2.327, 9.949, 15.592], [1.942, 10.298, 18.262], [0.943, 6.054, 13.266], [4.776, 10.437, 15.093], [5.628, 9.153, 21.944], [7.38, 3.574, 23.747], [5.627, 1.181, 21.75], [5.626, 7.671, 23.323], [0.468, 8.19, 15.999], [0.587, 10.264, 16.711], [5.379, 0.884, 18.256], [3.876, 5.011, 22.215], [2.126, 9.15, 21.941], [9.361, 9.631, 17.74], [9.128, 1.176, 21.751], [1.684, 7.15, 18.931], [7.375, 6.376, 23.687], [8.699, 4.436, 17.311], [8.978, 5.271, 19.103], [0.23, 4.947, 19.99], [2.779, 5.223, 17.409], [3.876, 3.572, 23.748], [6.313, 1.825, 19.81], [5.452, 9.371, 19.073], [5.594, 6.346, 19.598], [7.314, 0.799, 16.498], [4.478, 2.421, 14.318], [7.918, 2.508, 18.916], [3.928, 9.088, 15.894], [5.056, 5.226, 15.213], [6.069, 5.907, 17.701], [8.962, 8.182, 16.008], [1.785, 3.278, 16.535], [9.539, 7.559, 13.465], [3.486, 5.875, 15.956], [3.389, 4.887, 12.64], [3.466, 9.33, 13.044], [1.522, 8.131, 14.132], [9.516, 10.147, 15.092], [4.074, 4.096, 14.23], [9.46, 5.693, 13.751], [3.18, 7.466, 11.304], [3.815, 10.355, 20.082], [4.937, 8.877, 17.275], [2.989, 0.735, 13.998]]}, "structure_after_r2SCAN": {"cell_angstrom": [10.5, 10.5, 29.0], "elements": "O Si O Si O O Si Si O Si O Si O O O O Si O O O O Si Si O O O Si O O O O O Si O O O O Si O O O O Si O O Si Si Si O O O Si O O Si O O O O O O Si Si O O O O O Si Si Si Si O Hf O O Hf O O O Hf Hf O O O Hf O Hf O Hf O O Hf O O O O Hf O O O O O Hf Hf O O Hf Hf O O Hf Hf O Hf O O Hf O O O O O O O O Hf O Hf O Hf O O O O O O Hf O O O Hf Hf Hf O O O Al O O Lu Lu O Al O O Lu O Al Al O O O Lu", "tags": "00111000011111000101011110011001010101110110101111110011011000000000001111222222211212111121222212111111212122222222212111122221112212121111211111111111111111111111", "positions_angstrom": [[10.264, 2.8, 5.522], [2.263, 7.018, 7.066], [1.609, 5.493, 10.706], [8.898, 0.393, 9.914], [4.128, 5.505, 10.049], [3.798, 2.827, 8.311], [10.419, 5.594, 7.561], [8.931, 3.667, 6.03], [3.517, 6.931, 6.063], [4.375, 4.648, 11.384], [4.799, 1.112, 10.138], [3.655, 2.158, 9.78], [7.133, 7.424, 12.006], [5.056, 9.214, 10.802], [2.628, 7.058, 8.646], [5.298, 7.05, 7.887], [6.586, 6.3, 8.479], [0.725, 10.004, 13.248], [7.691, 7.498, 8.544], [9.335, 7.848, 10.708], [1.378, 5.684, 6.883], [9.699, 0.009, 13.474], [3.577, 8.989, 11.492], [8.967, 2.033, 9.684], [8.786, 7.059, 18.398], [4.754, 1.205, 6.369], [3.985, 2.627, 6.706], [7.336, 0.191, 10.413], [9.548, 1.616, 13.172], [5.816, 10.239, 8.34], [1.142, 0.468, 6.152], [5.732, 5.018, 12.158], [9.658, 3.0, 8.592], [9.789, 4.013, 14.407], [2.437, 2.69, 6.158], [0.844, 3.509, 12.324], [10.167, 6.987, 8.338], [8.612, 8.132, 12.162], [1.218, 2.11, 14.512], [3.063, 7.407, 15.3], [7.506, 3.908, 5.244], [2.417, 9.769, 10.7], [5.808, 10.388, 9.949], [3.308, 9.922, 7.462], [10.373, 0.27, 10.666], [5.055, 7.336, 6.299], [1.339, 0.18, 9.974], [9.106, 8.014, 9.094], [6.791, 5.678, 9.982], [8.376, 5.192, 12.267], [9.016, 9.638, 8.832], [1.525, 4.973, 12.261], [1.452, 8.335, 6.558], [1.031, 9.946, 8.558], [2.797, 6.428, 10.097], [2.143, 1.606, 9.938], [5.306, 8.948, 6.076], [3.992, 3.166, 10.985], [8.62, 9.723, 12.49], [5.923, 6.235, 5.434], [10.247, 4.506, 8.744], [1.723, 9.815, 7.136], [6.281, 4.722, 6.005], [6.855, 5.044, 7.494], [4.933, 3.802, 6.077], [8.547, 2.899, 7.413], [9.44, 5.187, 6.34], [0.447, 2.175, 8.007], [0.943, 2.064, 6.437], [4.836, 10.209, 7.034], [0.056, 2.822, 13.619], [7.074, 5.824, 11.591], [4.279, 2.633, 19.629], [8.21, 2.192, 17.012], [0.028, 6.253, 23.618], [0.023, 8.695, 23.679], [8.778, 2.307, 23.256], [1.774, 6.302, 21.659], [3.524, 6.252, 23.616], [1.775, 1.055, 21.675], [1.774, 7.548, 23.248], [2.914, 1.533, 18.797], [8.071, 6.135, 15.125], [8.774, 9.027, 21.866], [2.38, 4.512, 14.971], [5.277, 2.307, 23.257], [3.854, 7.784, 19.657], [5.209, 1.405, 16.103], [6.552, 7.87, 19.449], [1.849, 8.726, 19.626], [5.272, 6.306, 21.658], [1.624, 3.056, 18.674], [0.027, 4.89, 22.141], [1.775, 3.773, 21.86], [7.026, 8.695, 23.681], [0.026, 3.452, 23.676], [10.2, 1.676, 16.8], [8.775, 7.551, 23.249], [6.526, 3.074, 15.993], [3.614, 5.114, 20.034], [6.921, 10.285, 19.952], [6.914, 5.012, 20.026], [3.194, 1.921, 16.805], [8.565, 8.798, 19.413], [3.525, 10.142, 22.157], [-0.077, 9.285, 20.1], [8.778, 6.303, 21.662], [1.821, 5.16, 19.221], [7.026, 10.143, 22.159], [5.277, 3.778, 21.862], [7.027, 1.01, 23.634], [1.776, 2.305, 23.257], [0.025, 10.142, 22.158], [8.779, 3.773, 21.858], [7.029, 4.889, 22.138], [0.029, 1.008, 23.634], [3.523, 8.693, 23.677], [6.688, 5.031, 16.121], [3.527, 1.007, 23.633], [2.072, 9.838, 15.575], [1.625, 10.223, 18.22], [0.775, 6.01, 13.222], [4.535, 10.334, 15.146], [5.276, 9.031, 21.87], [7.029, 3.452, 23.672], [5.276, 1.059, 21.675], [5.275, 7.549, 23.248], [0.191, 8.115, 15.953], [0.309, 10.201, 16.674], [5.072, 0.76, 18.192], [3.525, 4.889, 22.14], [1.774, 9.028, 21.866], [9.079, 9.57, 17.667], [8.776, 1.054, 21.676], [1.332, 7.073, 18.847], [7.024, 6.255, 23.612], [8.426, 4.355, 17.285], [8.644, 5.222, 19.07], [-0.106, 4.862, 19.921], [2.478, 5.164, 17.345], [3.525, 3.45, 23.673], [5.995, 1.723, 19.749], [5.114, 9.255, 19.053], [5.258, 6.232, 19.533], [7.06, 0.711, 16.448], [4.269, 2.327, 14.274], [7.609, 2.385, 18.857], [3.664, 8.975, 15.884], [4.819, 5.143, 15.165], [5.791, 5.785, 17.642], [8.695, 8.136, 15.927], [1.488, 3.215, 16.474], [9.379, 7.518, 13.468], [3.241, 5.784, 15.906], [3.231, 4.83, 12.608], [3.365, 9.299, 13.032], [1.282, 8.073, 14.117], [9.305, 10.122, 15.007], [3.849, 3.991, 14.212], [9.286, 5.639, 13.746], [3.133, 7.447, 11.287], [3.482, 10.26, 20.019], [4.637, 8.695, 17.266], [2.784, 0.648, 14.018]]}, "run_times": ["melt and quench of 2 cells with the learned potential PET-MAD, 64 runs (164 atoms): 1,995 to 9,779 s each on 4 vCPUs (AMD EPYC, Intel Xeon).", "r²SCAN relaxation, 128 runs (164 atoms): 112 to 1,323 s each on 16 vCPUs (AMD EPYC, Intel Xeon).", "HSE06 single point, 4 runs (164 atoms): 465 to 847 s each on 16 vCPUs (AMD EPYC, Intel Xeon)."]}